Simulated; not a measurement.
{"formula": "LiSc3Br8", "space_group": "R-3m", "property": "barrier to an atom's migration", "of": {"atom": "Li", "mechanism": "interstitial", "path": "the easiest"}, "method": {"name": "r²SCAN+rVV10 in a supercell, on paths from nudged elastic bands in the learned potential PET-OMat", "program": "The DFT code, with UPET 0.3.1 and ASE 3.30 for the paths", "known_error": ""}, "notes": ["The barrier is the least energy, above the lowest form of one isolated interstitial, at which the hops that were found join into an endless path. The energy to make the interstitial, its binding to other defects, and zero-point motion are left out.", "The potential's own figures, the hops' lengths and the size corrections come from structures that the learned potential PET-OMat relaxed and DFT didn't. The potential was trained on PBE.", "Each energy has its own size correction, for the strain between the defect and its periodic copies, which the potential finds in a cell of 288 atoms.", "The search follows a limited number of forms and hops, and can miss a lower path.", "Fixed settings of the search for hops, unless a run says otherwise: BFGS relaxes the defect's forms to 0.015 eV/Å or for 150 steps, whichever comes first. Each hop is first relaxed halfway along, in up to 5 of the roomiest ways past the atoms in between. Only hops that may bear on a barrier, and a few more, get a band, by one of those ways. Another way gets one only if its middle lies below that band's top, so a lower way can be missed. A band starts with 5 to 9 images between its ends, and has springs of 1 eV/Å² and the improved tangent. FIRE moves it to 0.3 eV/Å or for 25 steps, and then, with its top image climbing and looser limits for the others, to 0.04 eV/Å or for 80 steps. A band that passes a resting place is split there. A top image that hasn't settled is then moved on its own, by BFGS. A hop is given up if its ends relax to other places, if over 0.12 eV/Å is left on its top image, or if an atom jumps over 2.2 Å between images. In a larger cell BFGS relaxes each form and saddle to 0.01 eV/Å or for 110 steps, with a saddle kept from moving along its unstable mode, or along its band if none is found. It counts as lost there if its fastest atom's distance to one of its 4 nearest neighbours changes by over 0.3 Å. Any band still running 120 minutes into the search is stopped, and so is any relaxation at 180 minutes.", "Fixed settings of the denser bands in PET-OMat: up to 12 hops that still have no saddle, and may decide the easiest path or the barrier that was asked for, get such bands from two starts, and keep the lower. Those have 7 to 35 images between their ends, whatever number the run has set, and springs of 5 eV/Å². FIRE moves them whole for up to 250 steps, and only then do their top images climb, by BFGS. They are given up 220 minutes into the search, and in this potential the search's other two limits on time are 180 minutes longer than usual.", "Fixed settings of DFT's correction of a hop: it takes up to 10 quasi-Newton steps, which start from the potential's force constants and move no atom over 0.2 Å. They end once the next is predicted to change the energy by under 0.02 eV, or 0.06 after the last that is allowed, and that change is added. A saddle whose first forces reach 0.15 eV/Å (rms) is also tested by a step off it, if any step is left.", "The remaining notes are on the crystal's structure and ground state.", "Without a U, r²SCAN+rVV10 can turn an insulating oxide or halide with moments into a metal.", "r²SCAN+rVV10 can give a metal moments that are too large, or that the real one lacks, and can choose the wrong order."], "caution": "Some of these results are doubtful; see the notes after them.", "structure": {"cell": {"a": 7.621, "c": 19.126}, "sites": [["Li", "3a", 0, 0, 0], ["Sc", "9e", 0.5, 0, 0], ["Br", "6c", 0, 0, 0.2484], ["Br", "18h", 0.1666, 0.8334, 0.0812]], "relaxed_in": "r²SCAN+rVV10", "starting_structure": "a calculated one from the Alexandria database"}, "values": {"barrier_eV": 0.38, "path_crosses_the_crystal": "along [110]", "hops_calculated_in_DFT": [{"between": "form B and form C", "length_Å": 2.01, "saddle_above_the_lowest_form_eV": 0.38}], "energy_above_the_lowest_form_eV": {"form A": 0.0, "form B": 0.25, "form C": 0.27}, "neighbours_of_the_moving_atom": {"at_the_limiting_saddle": "3 Br at 2.39 to 2.43 Å and 1 Li at 3.19 Å", "nearest_other_atom_there": "Br at 3.25 Å", "nearest_Br_there_had_they_not_moved": "2.13 to 2.29 Å"}, "size_correction_in_the_barrier_eV": 0.02, "by_the_learned_potential_alone": {"barrier_eV": 0.41, "energies_along_the_limiting_hop_without_size_correction_eV": [0.24, 0.29, 0.37, 0.39, 0.36, 0.3, 0.27], "limiting_hop_bows_by_Å": 0.0}}, "ground_state": {"method": "r²SCAN+rVV10", "program": "dft", "energy_above_hull_meV_per_atom": 0, "magnetic_order": "ferromagnetic", "kind_of_order_is_decided_in_this_method": false}, "notes_on_the_results": {"notes": ["The supercell has 48 atoms and repeats every 10.9 Å, with the crystal's lattice held. The interstitial is neutral, since the crystal comes out as a metal. If the real one has a gap, its interstitial may be charged, and have another barrier.", "In PET-OMat the perfect supercell is slightly unstable: relaxed from small random shifts, its atoms end up to 0.11 Å from their sites, and its energy falls by 0.8 meV per atom, or 0.04 eV in all. The hops are those of the distorted supercell, with one of each kind standing for the rest.", "As the potential relaxes it, without DFT, the interstitial can rest in several forms. Form A is at (0.33, 0.67, 0.17), with 6 Br at 2.67 to 2.72 Å and 6 Sc at 3.89 to 3.95 Å. Form B, which is 0.26 eV higher, is at (0.00, 0.00, 0.14), with 4 Br at 2.41 to 2.47 Å and 1 Li at 2.95 Å. Form C, which is 0.29 eV higher, is at (0.29, 0.15, 0.16), with 6 Br at 2.58 to 2.82 Å and 2 Li at 3.76 to 4.13 Å. Form D, which is 0.30 eV higher, is at (0.85, 0.15, 0.17), with 6 Br at 2.57 to 2.84 Å and 2 Li at 3.76 to 4.14 Å.", "As the potential relaxes it, form C has equivalent places 0.5 Å apart, which the search counts as one. No saddle was sought for the step between them, so if the path needs that step, the barrier may be higher.", "The supercell's net moment is 9.0 μB with the interstitial at rest, and 9.0 at the saddle. Each was started from one pattern of spins, and other states of the spins or orbitals, which weren't searched, could shift the barrier.", "On the potential's interstitial and saddle, r²SCAN+rVV10 found forces of 0.14 eV/Å (rms). Relaxing them in r²SCAN+rVV10 moved atoms by up to 0.13 Å. That took 2 steps for the interstitial and 2 steps for the saddle.", "Of 12 candidate hops, the potential has a finished band for 10. With no correction for the cell's size, it has the limiting hop's top at 0.39 eV. The lowest hops that this calculation left to the potential are one from form B to form D, of 1.99 Å, with its top at 0.39 eV; one from form A to form C, of 3.82 Å, at 0.49 eV; one from form A to form B, of 4.42 Å, at 0.49 eV. Those with no finished band include one from form A to form D, of 3.82 Å, whose roughly relaxed middle lies at 0.73 eV.", "By the potential alone, on structures that it relaxed and with its size corrections, joining hops into one network in the ab plane takes no more than its own easiest path.", "Joining hops into one network in all three directions takes 0.59 eV without a size correction, by a calculation that rests partly on structures which only the potential relaxed.", "To the potential this lattice is squeezed, with a mean pressure of 1.4 GPa, which can shift its own values. PET-OMat takes no spins as input, and learned mostly from parallel ones.", "In the supercell the potential has 0.39 eV for the saddle that limits its own easiest path, and on the same structures, with no atom moved, a second potential, MACE-MPA-0, has 0.30 eV.", "The remaining notes are on the crystal's structure and ground state.", "The crystal's relaxation began in space group C2/m with 12 atoms in the primitive cell, and ended within 0.03 Å of the higher symmetry of space group R-3m.", "The magnetic order is undecided, since the lowest states are too close to rank with confidence."]}, "run_times": {"this_property": ["The learned potential PET-OMat, relaxations and nudged elastic bands for an interstitial's hops, then single points of the smaller cell in MACE-MPA-0 (49 atoms, at least 10 paths, minima and saddles relaxed again with 289 atoms): 7.1 min on 16 vCPUs (AMD EPYC).", "The learned potential PET-OMat, finite-difference Hessian to precondition DFT's steps, 4 runs (49 atoms): 21 to 31 s each on 4 vCPUs, summing to 1.9 min.", "r²SCAN+rVV10 single point, 12 runs (49 atoms, 45 k-points, spin-polarised): 40 s to 5.5 min each on 16 vCPUs, summing to 26 min.", "Together these used 8.9 vCPU-hours."]}}